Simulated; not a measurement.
{"material": "amorphous SiZrO₄ on InP", "family": "amorphous insulators on silicon, germanium and other cubic channels", "design": {"channel": "InP", "host": "Si", "guest": "Zr", "share": 0.5, "nitrogen": 0}, "what": "one cell of amorphous SiZrO₄", "formula": "Zr18O72Si18", "method": "Quenched from the melt with the learned potential PET-MAD, which also gave the vibrations, and relaxed with its cell in r²SCAN (our DFT code). The gap with vibrations is from one snapshot, so its difference from the gap at rest is noisy. A gap is at Γ. It passes over one filled level for every 20 anions, and up to as many empty ones that are spread over fewer than ten atoms. The optical permittivity is from r²SCAN in VASP.", "check_against_measurements": {"summary": "This method failed its check, against internal photoemission from one group on 12 channels and photoemission from seven groups on silicon. Between channels, a change in the insulator's conduction edge over the channel's valence edge was 0.68 eV off (root mean square), where 0.5 was allowed and predicting no change gives 0.70. A change of insulator was 0.69 eV off for electrons, against 0.64, and 0.87 for holes, against 0.92. Without silica, both were about twice as far off as predicting no change. Against internal photoemission, the conduction edges of insulators other than silica lay 0.5 eV too low on silicon, on average, and 0.5 eV too high on germanium. Barriers for holes were 0.7 eV too high on average, and Al₂O₃'s and HfO₂'s on silicon 0.9 to 2.3 eV too high. Nine of the alloy channels weren't compared, SiGe among them. The channel's gap, which the barrier for electrons subtracts, is unchecked, as are the density, the permittivity and the bonds.", "properties": {}}, "caveats": ["By our own rule, a cell is partly crystallised if its cations' strongest Bragg peak is over half a perfect crystal's. Glassy ones have 0.15 to 0.4 of it, and some lie between.", "The hybrid's gaps of these glasses can miss those of real films by about 2 eV either way. Silica's is 9.9 eV against a measured 8.9 (Afanas'ev and Stesmans, 2000)."], "quench_ps": 13.8, "partly_crystallised": false, "density_g_cm3": 3.313, "optical_permittivity_zz": 2.916, "gap_ev": {"r2scan": 4.666, "hse06": 5.785, "dielectric_dependent_pbe0": 7.476, "dielectric_dependent_pbe0_with_vibrations": 7.148}, "cations": {"Si": {"anions_around": 4.0, "median_bond_angstrom": 1.624}, "Zr": {"anions_around": 5.833, "median_bond_angstrom": 2.101}}, "largest_force_left_ev_angstrom": 0.033, "structure_from_learned_potential": {"lattice_angstrom": [[11.882, 0.0, 0.0], [0.0, 11.882, 0.0], [0.0, 0.0, 11.882]], "sites_fractional": [["O", 0.0223, 0.146, 0.8295], ["Si", 0.86, 0.1458, 0.5377], ["O", 0.0118, 0.4676, 0.8748], ["O", 0.2195, 0.9614, 0.813], ["Zr", 0.2977, 0.1696, 0.1432], ["Si", 0.8171, 0.5429, 0.3618], ["O", 0.638, 0.0878, 0.0781], ["O", 0.3209, 0.053, 0.2546], ["Si", 0.5485, 0.037, 0.7635], ["O", 0.5194, 0.8661, 0.3688], ["O", 0.8262, 0.0176, 0.2964], ["O", 0.2861, 0.7336, 0.9953], ["Zr", 0.1452, 0.0717, 0.9092], ["O", 0.0114, 0.3358, 0.0642], ["O", 0.7392, 0.1073, 0.4903], ["O", 0.9969, 0.7841, 0.1811], ["Si", 0.005, 0.7841, 0.5734], ["Si", 0.6692, 0.3904, 0.2304], ["O", 0.0508, 0.9263, 0.9654], ["O", 0.5865, 0.4021, 0.8051], ["O", 0.044, 0.4384, 0.254], ["O", 0.2432, 0.9237, 0.5581], ["O", 0.0234, 0.9902, 0.2712], ["O", 0.4257, 0.5102, 0.6833], ["O", 0.5162, 0.0452, 0.898], ["Si", 0.8923, 0.1202, 0.7881], ["Zr", 0.8833, 0.6218, 0.7624], ["O", 0.566, 0.0668, 0.2858], ["O", 0.1572, 0.5087, 0.7086], ["O", 0.5918, 0.4106, 0.3393], ["O", 0.4855, 0.6224, 0.4065], ["O", 0.4447, 0.9712, 0.7032], ["O", 0.6595, 0.8892, 0.965], ["Zr", 0.287, 0.5799, 0.624], ["Zr", 0.501, 0.3092, 0.6865], ["Zr", 0.4147, 0.9139, 0.2477], ["O", 0.8726, 0.4763, 0.4669], ["O", 0.3775, 0.5014, 0.1998], ["O", 0.7272, 0.5663, 0.81], ["O", 0.9528, 0.8444, 0.4633], ["Zr", 0.5647, 0.4827, 0.4842], ["O", 0.0198, 0.8689, 0.6788], ["Si", 0.6741, 0.8456, 0.8341], ["O", 0.6889, 0.4067, 0.5895], ["O", 0.2227, 0.5459, 0.9147], ["O", 0.6569, 0.9553, 0.7553], ["O", 0.7339, 0.8221, 0.332], ["O", 0.9615, 0.5548, 0.0661], ["Zr", 0.5652, 0.5946, 0.7609], ["Si", 0.9426, 0.0955, 0.3117], ["O", 0.4799, 0.9387, 0.0953], ["Zr", 0.615, 0.7456, 0.4552], ["Zr", 0.314, 0.8781, 0.7064], ["Si", 0.309, 0.2864, 0.8879], ["O", 0.7974, 0.7873, 0.8089], ["O", 0.8716, 0.4502, 0.6944], ["Zr", 0.8963, 0.8432, 0.3117], ["Zr", 0.3425, 0.6119, 0.3261], ["O", 0.1836, 0.2769, 0.1979], ["Si", 0.2818, 0.7385, 0.1289], ["O", 0.9234, 0.6819, 0.6132], ["O", 0.2861, 0.1678, 0.953], ["Zr", 0.6732, 0.985, 0.3955], ["Zr", 0.4592, 0.4716, 0.0644], ["O", 0.8609, 0.0064, 0.8544], ["O", 0.7887, 0.4552, 0.2586], ["O", 0.8688, 0.2796, 0.5556], ["Zr", 0.0297, 0.5997, 0.2047], ["Si", 0.5847, 0.1587, 0.1838], ["O", 0.5763, 0.7535, 0.8094], ["O", 0.1853, 0.3395, 0.8637], ["Si", 0.8256, 0.4047, 0.5717], ["O", 0.8101, 0.2274, 0.8061], ["O", 0.2436, 0.8666, 0.1553], ["O", 0.4419, 0.5871, 0.9289], ["Zr", 0.7546, 0.3842, 0.816], ["Si", 0.3179, 0.6426, 0.9003], ["O", 0.1973, 0.6479, 0.19], ["Si", 0.245, 0.8034, 0.4957], ["Si", 0.5742, 0.9881, 0.0092], ["Si", 0.0525, 0.3141, 0.1953], ["O", 0.3632, 0.2692, 0.7667], ["O", 0.3387, 0.741, 0.5782], ["O", 0.1284, 0.7343, 0.5322], ["O", 0.9564, 0.1179, 0.4439], ["Si", 0.9509, 0.4377, 0.9969], ["O", 0.2715, 0.5439, 0.4623], ["O", 0.9046, 0.6406, 0.318], ["Zr", 0.9546, 0.8667, 0.8318], ["O", 0.7051, 0.6006, 0.4098], ["O", 0.4012, 0.7319, 0.1931], ["O", 0.3794, 0.3562, 0.9793], ["O", 0.8951, 0.0886, 0.6549], ["Si", 0.1439, 0.466, 0.836], ["O", 0.9897, 0.7016, 0.8547], ["O", 0.5973, 0.633, 0.5997], ["O", 0.3126, 0.7048, 0.7797], ["O", 0.9721, 0.2105, 0.2434], ["O", 0.2819, 0.7858, 0.3679], ["O", 0.6124, 0.4431, 0.1173], ["O", 0.4636, 0.2153, 0.1525], ["Zr", 0.091, 0.9256, 0.1301], ["O", 0.6634, 0.8814, 0.5296], ["O", 0.4724, 0.3525, 0.5316], ["O", 0.1533, 0.0758, 0.0833], ["O", 0.8228, 0.4119, 0.964], ["O", 0.6793, 0.2548, 0.2134], ["O", 0.5686, 0.1577, 0.706]]}, "structure_after_r2scan": {"lattice_angstrom": [[12.154, -0.052, 0.193], [-0.052, 11.581, 0.171], [0.193, 0.171, 11.754]], "sites_fractional": [["O", 0.0135, 0.1313, 0.813], ["Si", 0.8473, 0.1451, 0.541], ["O", 0.0229, 0.4568, 0.8719], ["O", 0.2038, 0.9505, 0.8084], ["Zr", 0.294, 0.1824, 0.1277], ["Si", 0.8139, 0.5497, 0.3637], ["O", 0.6323, 0.1045, 0.0664], ["O", 0.3237, 0.0618, 0.2379], ["Si", 0.5447, 0.0174, 0.7585], ["O", 0.5176, 0.8742, 0.3661], ["O", 0.828, 0.028, 0.2919], ["O", 0.2936, 0.7107, 0.9914], ["Zr", 0.1415, 0.0786, 0.8985], ["O", 0.0238, 0.3398, 0.0693], ["O", 0.7327, 0.1226, 0.4811], ["O", 0.0014, 0.7927, 0.1817], ["Si", 0.9853, 0.8054, 0.5618], ["Si", 0.6746, 0.4025, 0.2278], ["O", 0.0501, 0.9353, 0.9709], ["O", 0.5937, 0.3912, 0.8199], ["O", 0.0461, 0.445, 0.2617], ["O", 0.2545, 0.9294, 0.5571], ["O", 0.0239, 0.9922, 0.2808], ["O", 0.4534, 0.5022, 0.6631], ["O", 0.519, 0.0382, 0.8938], ["Si", 0.8808, 0.113, 0.7916], ["Zr", 0.8815, 0.6279, 0.7616], ["O", 0.5603, 0.0827, 0.2793], ["O", 0.1744, 0.4766, 0.6996], ["O", 0.5937, 0.4213, 0.3363], ["O", 0.4795, 0.6293, 0.4222], ["O", 0.4428, 0.9415, 0.7123], ["O", 0.6681, 0.8939, 0.972], ["Zr", 0.3021, 0.5541, 0.6187], ["Zr", 0.5212, 0.3042, 0.6833], ["Zr", 0.4132, 0.916, 0.2484], ["O", 0.863, 0.4805, 0.4715], ["O", 0.3871, 0.4981, 0.2052], ["O", 0.7285, 0.5653, 0.8157], ["O", 0.9017, 0.8618, 0.472], ["Zr", 0.566, 0.4865, 0.4882], ["O", 0.0117, 0.8805, 0.6714], ["Si", 0.6818, 0.8413, 0.844], ["O", 0.6837, 0.4062, 0.5984], ["O", 0.2296, 0.5205, 0.9047], ["O", 0.6567, 0.9438, 0.7523], ["O", 0.7262, 0.833, 0.324], ["O", 0.984, 0.5643, 0.0635], ["Zr", 0.571, 0.5906, 0.7679], ["Si", 0.9431, 0.0986, 0.3189], ["O", 0.4877, 0.9388, 0.0983], ["Zr", 0.6134, 0.7549, 0.4561], ["Zr", 0.3032, 0.8634, 0.7086], ["Si", 0.3116, 0.2735, 0.8882], ["O", 0.8039, 0.7863, 0.8134], ["O", 0.8654, 0.4509, 0.7019], ["Zr", 0.8873, 0.8475, 0.3096], ["Zr", 0.3483, 0.6125, 0.3265], ["O", 0.1868, 0.281, 0.2055], ["Si", 0.2854, 0.7374, 0.1234], ["O", 0.9292, 0.6841, 0.6089], ["O", 0.3007, 0.1412, 0.9372], ["Zr", 0.669, 0.9998, 0.3862], ["Zr", 0.4634, 0.4345, 0.0778], ["O", 0.8527, 0.9979, 0.8674], ["O", 0.7919, 0.4653, 0.2571], ["O", 0.8637, 0.2796, 0.5664], ["Zr", 0.0349, 0.6096, 0.2084], ["Si", 0.5863, 0.176, 0.1759], ["O", 0.5868, 0.7431, 0.8344], ["O", 0.1823, 0.3048, 0.8598], ["Si", 0.8188, 0.4059, 0.5814], ["O", 0.8075, 0.2252, 0.8199], ["O", 0.2455, 0.8694, 0.1367], ["O", 0.4443, 0.5516, 0.932], ["Zr", 0.7563, 0.385, 0.8402], ["Si", 0.3293, 0.6152, 0.9004], ["O", 0.2021, 0.649, 0.1977], ["Si", 0.2265, 0.8147, 0.4885], ["Si", 0.5785, 0.9918, 0.0081], ["Si", 0.0592, 0.3204, 0.2023], ["O", 0.381, 0.2929, 0.7742], ["O", 0.271, 0.7242, 0.5882], ["O", 0.0957, 0.7857, 0.4798], ["O", 0.9488, 0.1148, 0.4533], ["Si", 0.9647, 0.4434, 0.0005], ["O", 0.2733, 0.5311, 0.4582], ["O", 0.9024, 0.6502, 0.32], ["Zr", 0.9621, 0.8716, 0.8347], ["O", 0.7015, 0.6062, 0.4093], ["O", 0.3996, 0.736, 0.1898], ["O", 0.3423, 0.3369, 0.0035], ["O", 0.8638, 0.0784, 0.6604], ["Si", 0.1501, 0.4403, 0.8306], ["O", 0.9924, 0.7025, 0.8498], ["O", 0.6065, 0.6472, 0.6064], ["O", 0.3415, 0.6806, 0.7767], ["O", 0.976, 0.2181, 0.2527], ["O", 0.2915, 0.7935, 0.3697], ["O", 0.6205, 0.454, 0.1119], ["O", 0.4749, 0.2497, 0.1424], ["Zr", 0.0967, 0.9366, 0.1339], ["O", 0.6522, 0.898, 0.5244], ["O", 0.485, 0.3403, 0.5272], ["O", 0.147, 0.0957, 0.0757], ["O", 0.8369, 0.4218, 0.9785], ["O", 0.6856, 0.2641, 0.2084], ["O", 0.5585, 0.1396, 0.6916]]}, "run_times": ["r²SCAN and HSE06 on the channel's crystal in our DFT code (8 atoms): 28 s on 16 vCPUs (AMD EPYC).", "melt, quench and vibrations of the glass with PET-MAD, 6 runs (108 atoms): 3,154 to 3,234 s each on 4 vCPUs (AMD EPYC).", "r²SCAN relaxation of the glass in our DFT code, 6 runs (108 atoms): 109 to 678 s each on 16 vCPUs (AMD EPYC, Intel Xeon).", "levels of the glass in our DFT code, once with HSE06 and twice with dielectric-dependent PBE0, 6 runs (108 atoms): 219 to 726 s each on 16 vCPUs (AMD EPYC, Intel Xeon).", "melt and quench of the insulator on the channel with PET-MAD, 10 runs (250 atoms): 702 to 1,395 s each on 16 vCPUs (AMD EPYC, Intel Xeon).", "r²SCAN relaxation of the stack in our DFT code, 10 runs (250 atoms): 202 to 518 s each on 16 vCPUs (AMD EPYC, Intel Xeon)."]}